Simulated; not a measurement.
{"formula": "MgIn2P2", "space_group": "P6_3/mmc", "property": "lattice thermal conductivity", "of": {"temperature_K": 300}, "method": {"name": "the phonons' Boltzmann equation with three-phonon, four-phonon and isotope scattering but none by electrons, and wave-like tunnelling between branches, on forces from r²SCAN", "program": "The DFT code, phono3py 4.13 and FourPhonon 1.3, with our own scripts for the force constants", "known_error": "In our test of r²SCAN near 300 K on 7 crystals with such strongly damped phonons, it was typically a factor of 1.4 from the measured value, and mostly too low. None of those was a metal or a magnet, or held hydrogen."}, "notes": ["The crystal is taken as perfectly ordered, and any mixing of its elements on one kind of site, as in a solid solution, would usually lower the conductivity, and greatly if their masses differ widely.", "The conductivity is a mean over directions, for the perfect lattice as it is at 0 K, whether or not that survives to this temperature.", "The force constants were fitted to the forces in 68 randomly displaced supercells, without the long-range forces of Born charges, which need a gap.", "In r²SCAN the crystal has no gap, or one of under 0.1 eV. Heat that electrons carry, which is most of a good metal's, is left out, and so is their scattering of phonons. In our test, InAs, InSb and black phosphorus, whose calculated gaps are under 0.1 eV, came within 13% of their measured conductivities. Cu, TiC and θ-TaN came within 15% of the lattice's part in published calculations that have that scattering, but W was 4 times as high. Al was about 2 to 3.5 times as high as published even without it. TiN, HfN, TaC and NbC, which were checked for their high values, were 4 to 9 times as high as published lattice parts.", "The strongest bonds set the cubic forces' share, which says little of a loosely held atom.", "The carriers' medians are weighted by the heat that each mode carries, and that of the free path needn't be the product of the other two. These medians follow whichever modes still carry the heat, so more scattering can raise them.", "Branches are counted from the lowest at each wavevector.", "The phonons' mesh has 867 wavevectors, and a listed mode's share of the heat is that of all its equivalent wavevectors together. The modes nearest Γ also stand for the longer waves that the mesh misses, so their shares, and those of the lowest frequencies, depend on the mesh.", "Tunnelling between branches is in the conductivity, and is left out of the shares of the heat and of the medians.", "The heat capacity and the diffusivity too are the vibrations' alone.", "The supercells' electrons are smeared by 0.2 eV, which weakens any anomaly that comes from the Fermi surface.", "Wavevectors q are in the reciprocal axes of the conventional cell."], "caution": "Some of these results are doubtful; see the notes after them.", "structure": {"cell": {"a": 3.933, "c": 17.026}, "sites": [["Mg", "2a", 0, 0, 0], ["In", "4f", "1/3", "2/3", 0.1677], ["P", "4f", "1/3", "2/3", 0.5929]], "relaxed_in": "r²SCAN", "starting_structure": "a guess, made by putting other elements into another crystal's structure, and relaxing or resizing it with learned potentials"}, "values": {"conductivity_W_per_m_K": 2.6, "conductivity_by_axis_W_per_m_K": {"a": 2.3, "b": 2.3, "c": 3.0}, "isotopically_pure_conductivity_W_per_m_K": 2.6, "conductivity_in_100_nm_grains_W_per_m_K": 1.9, "frequency_below_which_heat_is_carried_in_100_nm_grains_cm-1": {"50%": 62, "90%": 207}, "percent_of_heat_by_the_lowest_three_branches_in_100_nm_grains": 39, "lattice_thermal_diffusivity_mm2_per_s": 1.5, "isochoric_heat_capacity_MJ_per_m3_K": 1.69, "heat_carriers": {"median_free_path_nm": 18, "median_speed_km_per_s": 2.3, "median_lifetime_ps": 7.7, "percent_of_heat_capacity_that_carries_half_the_heat": 1.1}, "frequency_below_which_heat_is_carried_cm-1": {"50%": 48, "90%": 136}, "percent_of_heat_by_frequency_cm-1": {"0 to 50": 52, "50 to 100": 36, "100 to 150": 3, "150 to 200": 2, "200 to 250": 2, "250 to 300": 5}, "percent_of_heat_by_branch": {"1": 12, "2": 18, "3": 12, "4": 8, "5": 20, "6": 3, "7 to 30": 26}, "modes_that_carry_the_most_heat": [{"branch": 5, "at": "q = (0, 0, 1/3)", "equivalent_wavevectors": 2, "frequency_cm-1": 35, "speed_km_per_s": 5.2, "lifetime_ps": 81, "percent_of_heat": 8.9}, {"branch": 5, "at": "q = (1/17, 0, 1/3)", "equivalent_wavevectors": 12, "frequency_cm-1": 41, "speed_km_per_s": 4.6, "lifetime_ps": 16, "percent_of_heat": 6.0}, {"branch": 2, "at": "q = (1/17, 0, 1/3)", "equivalent_wavevectors": 12, "frequency_cm-1": 26, "speed_km_per_s": 2.8, "lifetime_ps": 40, "percent_of_heat": 5.7}, {"branch": 3, "at": "q = (1/17, 0, 0)", "equivalent_wavevectors": 6, "frequency_cm-1": 28, "speed_km_per_s": 4.7, "lifetime_ps": 24, "percent_of_heat": 4.7}, {"branch": 1, "at": "q = (1/17, 0, 0)", "equivalent_wavevectors": 6, "frequency_cm-1": 13, "speed_km_per_s": 2.3, "lifetime_ps": 56, "percent_of_heat": 2.6}, {"branch": 2, "at": "q = (1/17, 0, 0)", "equivalent_wavevectors": 6, "frequency_cm-1": 16, "speed_km_per_s": 2.7, "lifetime_ps": 38, "percent_of_heat": 2.3}, {"branch": 1, "at": "q = (1/17, 0, 1/3)", "equivalent_wavevectors": 12, "frequency_cm-1": 22, "speed_km_per_s": 2.5, "lifetime_ps": 17, "percent_of_heat": 1.9}, {"branch": 2, "at": "q = (1/17, 1/17, 1/3)", "equivalent_wavevectors": 12, "frequency_cm-1": 32, "speed_km_per_s": 2.5, "lifetime_ps": 17, "percent_of_heat": 1.4}], "heat_capacity_weighted_anharmonic_linewidth_percent_of_frequency": 4.5, "cubic_forces_at_classical_thermal_displacements_percent_of_harmonic": 21, "four_phonon_percent_of_heat_carrying_phonons_scattering": 9, "tunnelling_percent_of_conductivity": 8}, "ground_state": {"method": "r²SCAN", "program": "dft", "energy_above_hull_meV_per_atom": 58, "magnetic_order": "none"}, "notes_on_the_results": {"notes": ["The conductivity would be 10% higher without four-phonon scattering, and unchanged in the relaxation-time approximation.", "Our own correction for the longest sound waves, which phono3py's mesh samples poorly, gives 13% of the conductivity.", "The grains' walls are taken to scatter every phonon. The conductivity in grains includes 0.19 W/(m K) of tunnelling, which was calculated again with the walls' scattering added to the modes' widths.", "Tunnelling isn't calculated again for the mean values without four-phonon scattering and with one isotope of each element, but is held at 0.19 W/(m K).", "By the fitted force constants, the lowest optical mode at Γ is 38 cm⁻¹, moving the atoms mostly perpendicular to c, with 73% of its kinetic energy on In, 16% on P and 11% on Mg; and the lowest mode of the waves that double the cell, at A, is 23 cm⁻¹, moving the atoms mostly perpendicular to c, with 73% of its kinetic energy on In and 19% on P. Under 40 cm⁻¹ the fit can be off by tens of cm⁻¹, and can hide a weak instability. A mode can be low because its atoms are heavy, so these shares needn't show which atom is held most loosely.", "At 300 K its phonons are strongly damped. Heat then also shifts their frequencies, which is left out, and can change the value by a third or more.", "A separate calculation of its harmonic spectrum, by frozen waves, found no imaginary mode at its own wavevectors."]}, "run_times": {"this_property": ["Drawing of randomly displaced supercells: 1 s on 4 vCPUs (Intel Xeon).", "r²SCAN single point, 72 runs: from 10 s (30 atoms, 32 k-points) to 40 s (50 atoms, 36 k-points) on 16 vCPUs, summing to 24 min.", "phono3py and FourPhonon, phonon Boltzmann transport with three-phonon scattering and randomly sampled four-phonon processes, after a fit of force constants to given forces (10 atoms, 867 three-phonon q-points): 2.3 min on 16 vCPUs (AMD EPYC).", "Together these used 7.1 vCPU-hours."]}}